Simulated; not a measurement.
{"formula": "TlAtO3", "space_group": "R3m", "property": "spin–orbit splittings at the band edges", "method": {"name": "r²SCAN with spin–orbit coupling", "program": "dft", "known_error": "In our tests on 11 semiconductors with no atom heavier than tellurium, r²SCAN's split-off energies were typically 5% under the measured ones (in Carrier and Wei, arXiv:cond-mat/0403409), while its gaps are usually too narrow, and its spin splittings have had only one test against measurement (Sakano et al., arXiv:1205.3005)."}, "notes": ["The bands, and so the gap, were made self-consistent with spin–orbit coupling, with no atom moved.", "Coordinates of k are in the reciprocal axes of the conventional cell.", "The remaining notes are on the crystal's structure and ground state.", "Nearly all the compounds of At from which the hull is built are copies of like elements' compounds, so a missing competing phase is likelier than usual.", "Spin–orbit coupling, left out unless a result names it, is strong in At. In our r²SCAN tests it raised four astatides' formation energies by 0.2 eV per At atom, lowered KAtF₄'s by as much, and narrowed the astatides' gaps by up to 0.9 eV.", "The gap in r²SCAN is typically 20 to 30% too narrow, by our tests.", "With spin–orbit coupling a gap in r²SCAN is usually too narrow, so it needn't be nearer the real one than the gap without."], "structure": {"cell": {"a": 6.25, "c": 7.759}, "sites": [["Tl", "3a", 0, 0, 0], ["At", "3a", 0, 0, 0.4988], ["O", "9b", 0.1777, 0.8223, 0.2949]], "relaxed_in": "r²SCAN", "starting_structure": "a guess, made by putting other elements into another crystal's structure, with its cell estimated from like compounds, by learned potentials and a fit to DFT's volumes"}, "values": {"r²SCAN_gap_without_the_coupling_eV": 2.01, "r²SCAN_gap_with_the_coupling_eV": 0.92, "valence_top_at": "near k = (0.09, 0.82, 0.5)", "conduction_bottom_at": "near k = (0.08, 0.84, 0.5)", "valence_spin_splitting_meV": 650, "valence_spin_splitting_coefficient_α_eV_Å": 2.3, "conduction_spin_splitting_meV": 1000, "conduction_spin_splitting_coefficient_α_eV_Å": 4.0}, "ground_state": {"method": "r²SCAN", "program": "dft", "energy_above_hull_meV_per_atom": 10, "magnetic_order": "none"}, "notes_on_the_results": {"notes": ["Without the coupling, neither edge is a threefold level that lies clear of the other bands, so no split-off energy is given.", "Spins at the valence edge: the band's two branches lie 649 meV apart. The edge lies 0.181 Å⁻¹ from the zone-boundary point k = (0, 0, 1.5), where time reversal makes them meet, and 483 meV higher than the band there. Near that point they part by 2αk, with a linear coefficient α of 2.31 eV Å across [0 0 1] and next to nothing along it. The spins circle round the point at right angles to k, in Rashba's pattern. Their component along any one axis makes up at most 50% of their squared length, with each direction of k weighted by its splitting squared. Rashba's pattern makes up 100% of the spins' squared length, with the same weights.", "Spins at the conduction edge: the band's two branches lie 1.01 eV apart. The edge lies 0.165 Å⁻¹ from the zone-boundary point k = (0, 0, 1.5), where time reversal makes them meet, and 507 meV lower than the band there. Near that point they part by 2αk, with a linear coefficient α of 4.05 eV Å across [0 0 1] and next to nothing along it. The spins circle round the point at right angles to k, in Rashba's pattern. Their component along any one axis makes up at most 50% of their squared length, with each direction of k weighted by its splitting squared. Rashba's pattern makes up 100% of the spins' squared length, with the same weights."]}, "run_times": {"this_property": ["r²SCAN+SOC single point with band energies (5 atoms, 108 k-points, with a search for the band edges over many further k-points): 38 s on 16 vCPUs (Intel Xeon)."]}}